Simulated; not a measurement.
{"material": "amorphous Al₅₇Hf₄₃ oxynitride with 5% N", "family": "amorphous high-κ oxides", "design": {"base": "Hf", "second": "Al", "second_percent": 57, "third": null, "third_percent": 0, "fourth": null, "fourth_percent": 0, "nitrogen": 5}, "nominal_atomic_percent": {"Al": 21.32, "Hf": 16.09, "N": 3.13, "O": 59.46}, "method": "One cell of this glass, which learned potentials quenched from the melt and DFT then relaxed. One cell's values scatter about the glass's. Springs kept the hot anions from pairing. So fast a quench leaves more disorder than a real glass has, and the composition may really crystallise or unmix. VASP then calculated the cells in r²SCAN+rVV10 at one k-point, without spin. A cell counts as relaxed if no force is over 0.15 eV/Å. A learned potential proposes how the ions follow a strain or a field, and directions in which it slides are pinned. That can leave one cell's modulus a fifth too high. The moduli are Voigt's averages, an upper bound. Neighbours are counted within 1.32 times the cation's usual distance to its three nearest anions, and their means are over the cations. The mean bond length averages each kind of bond's median. The formation energy is from the elements' crystals and molecules, whose runs had their own cutoff and k-meshes, with no correction. The electrons' responses are plain r²SCAN's. The spectrum is of independent electrons on a finer mesh, with the empty bands raised by HSE06's shift. Tauc's line is fitted where α is 30,000 to 200,000 per cm, and no gap is given where it ends well below the cells' lowest transitions. The index is at 633 nm, from ε∞ in a finite field, with that spectrum's dispersion.", "check_against_measurements": {"summary": "Against measurements on dense films and bulk glasses of oxides and oxynitrides, this method's mean error, and its root-mean-square error in a change, were: density 1% low and 5% (45 cases); Young's modulus 18% low and 21% (29 cases); index 1% high and 3% (34 cases); dielectric constant κ 3% low and 37% (76 cases); Tauc gap 13% low and 23% (31 cases, and 1 with no value). Over amorphous materials of all sorts, they were 1% high and 2% for 50 bond lengths, and 1% high and 13% for 53 coordination numbers. No formation energy or thermal conductivity was compared.", "properties": {"density": {"bar": "met", "least_change_taken_as_resolved": "12%"}, "Young's modulus": {"bar": "missed, with an error in a change of 21% (23% among films), against a bar of 11% and 64% for predicting no change", "least_change_taken_as_resolved": "26%"}, "refractive index": {"bar": "missed, with an error in a change of 4.1% among films, against a bar of 3.5% and 19% for predicting no change", "least_change_taken_as_resolved": "7%"}, "dielectric constant κ": {"bar": "missed, with an error in a change of 37% (45% among films), against a bar of 15% and 90% for predicting no change", "least_change_taken_as_resolved": "57%"}, "Tauc gap": {"bar": "missed, with an error in a change of 23%, against a bar of 9% and 39% for predicting no change", "least_change_taken_as_resolved": "26%"}, "mean bond length": {"bar": "missed, with an error in a change of 2.7% among films, against a bar of 2% and 22% for predicting no change", "least_change_taken_as_resolved": "4%"}, "mean coordination number": {"bar": "missed, with an error in a change of 13% (15% among films), against a bar of 10% and 69% for predicting no change", "least_change_taken_as_resolved": "17%"}}}, "atoms_in_the_cell": {"Al": 21, "Hf": 16, "N": 3, "O": 59}, "density_g_per_cm3": 6.216, "youngs_modulus_gpa": 147.406, "mean_coordination": 5.27, "mean_bond_length_angstrom": 1.968, "formation_energy_ev_per_atom": -3.321, "static_dielectric_constant": 13.008, "refractive_index": 1.885, "tauc_gap_ev": 5.557, "bulk_modulus_gpa": 123.006, "shear_modulus_gpa": 56.683, "electronic_dielectric_constant": 3.47, "hse06_gap_between_levels_at_gamma_ev": 5.37, "failures": [], "structure_from_the_learned_potential": {"cubic_cell_side_angstrom": 10.579, "positions_angstrom": {"Al": [[5.738, 6.915, 6.249], [6.113, 3.375, 5.43], [6.778, 4.462, 8.149], [5.814, 6.02, 3.822], [2.977, 6.371, 4.296], [8.516, 8.613, 6.111], [7.761, 9.118, 9.671], [0.199, 7.29, 4.704], [2.505, 0.846, 10.379], [4.839, 1.777, 1.907], [2.297, 3.536, 1.183], [8.356, 4.064, 10.489], [4.859, 10.411, 9.648], [5.324, 4.317, 0.156], [2.776, 10.404, 7.352], [7.525, 1.417, 8.905], [8.422, 5.837, 4.253], [4.151, 3.972, 3.235], [7.68, 3.273, 2.356], [6.936, 7.894, 1.757], [4.267, 9.611, 1.966]], "Hf": [[1.154, 9.005, 1.945], [0.169, 0.159, 4.478], [9.836, 10.371, 8.049], [9.375, 6.746, 9.889], [10.145, 1.184, 0.522], [7.097, 0.182, 3.529], [8.634, 2.261, 5.8], [0.516, 5.637, 1.901], [3.343, 0.6, 4.528], [4.793, 7.539, 8.802], [6.294, 10.442, 6.723], [1.521, 5.739, 7.281], [3.574, 6.597, 1.178], [1.515, 8.362, 9.423], [1.433, 3.206, 4.862], [3.729, 2.965, 7.766]], "N": [[4.192, 0.451, 0.681], [4.148, 3.462, 1.322], [8.175, 0.965, 7.265]], "O": [[2.14, 5.237, 0.602], [1.236, 3.896, 2.607], [1.52, 2.13, 0.515], [5.308, 3.713, 9.085], [4.562, 6.86, 4.94], [1.738, 6.903, 5.516], [8.227, 0.231, 10.049], [0.26, 8.762, 3.782], [2.931, 4.6, 4.437], [10.074, 6.106, 3.534], [1.563, 1.429, 3.784], [10.573, 1.9, 5.782], [4.892, 3.824, 6.495], [8.049, 5.421, 9.156], [0.346, 7.46, 0.712], [9.902, 9.682, 6.104], [5.06, 10.479, 3.341], [7.764, 3.066, 9.192], [4.04, 2.216, 3.487], [9.769, 8.799, 9.402], [10.483, 0.026, 2.162], [7.471, 3.795, 6.569], [6.937, 6.154, 5.258], [8.984, 2.723, 1.125], [7.256, 6.56, 2.883], [4.329, 0.227, 6.361], [5.795, 4.182, 3.899], [1.232, 9.705, 8.007], [7.847, 7.712, 0.225], [4.369, 5.769, 2.784], [7.904, 8.988, 7.791], [10.4, 1.333, 9.155], [2.759, 9.728, 2.902], [2.771, 2.292, 6.007], [2.855, 7.067, 8.418], [5.139, 8.081, 1.786], [5.462, 8.451, 7.051], [2.848, 8.296, 0.517], [5.805, 6.058, 7.782], [7.224, 9.429, 5.189], [6.606, 1.844, 2.312], [6.52, 1.616, 5.261], [2.435, 4.291, 8.201], [9.223, 7.113, 5.556], [8.368, 3.99, 3.857], [1.299, 10.142, 0.103], [2.999, 1.217, 8.691], [4.926, 6.076, 10.392], [5.948, 9.005, 9.774], [6.924, 4.261, 1.002], [3.635, 9.417, 8.759], [0.33, 6.68, 8.554], [1.958, 10.262, 5.674], [9.676, 5.148, 0.539], [7.539, 9.436, 2.242], [0.525, 4.549, 6.055], [2.041, 6.921, 2.794], [5.867, 0.823, 8.598], [8.852, 1.013, 4.14]]}}, "structure_relaxed_by_dft": {"cubic_cell_side_angstrom": 10.56, "positions_angstrom": {"Al": [[5.72, 6.891, 6.247], [6.088, 3.362, 5.418], [6.778, 4.456, 8.147], [5.812, 6.009, 3.816], [2.974, 6.37, 4.292], [8.491, 8.601, 6.102], [7.75, 9.112, 9.659], [0.195, 7.276, 4.709], [2.483, 0.847, 10.36], [4.824, 1.747, 1.925], [2.294, 3.529, 1.176], [8.351, 4.062, 10.483], [4.831, 10.402, 9.614], [5.314, 4.302, 0.157], [2.765, 10.38, 7.323], [7.516, 1.428, 8.877], [8.416, 5.822, 4.267], [4.144, 3.968, 3.231], [7.656, 3.276, 2.368], [6.934, 7.875, 1.757], [4.236, 9.579, 1.932]], "Hf": [[1.145, 8.984, 1.936], [0.161, 0.153, 4.459], [9.819, 10.36, 8.025], [9.364, 6.737, 9.871], [10.121, 1.182, 0.517], [7.086, 0.182, 3.519], [8.629, 2.286, 5.767], [0.521, 5.628, 1.902], [3.336, 0.589, 4.507], [4.794, 7.526, 8.796], [6.289, 10.435, 6.709], [1.514, 5.721, 7.276], [3.568, 6.587, 1.185], [1.519, 8.345, 9.397], [1.434, 3.197, 4.852], [3.728, 2.95, 7.747]], "N": [[4.165, 0.451, 0.674], [4.143, 3.446, 1.323], [8.167, 0.974, 7.236]], "O": [[2.139, 5.23, 0.604], [1.241, 3.884, 2.607], [1.505, 2.132, 0.511], [5.301, 3.694, 9.065], [4.558, 6.857, 4.929], [1.734, 6.886, 5.512], [8.218, 0.246, 10.028], [0.25, 8.732, 3.766], [2.925, 4.599, 4.438], [10.067, 6.083, 3.544], [1.565, 1.429, 3.773], [10.558, 1.888, 5.768], [4.851, 3.831, 6.456], [8.037, 5.424, 9.142], [0.363, 7.439, 0.704], [9.876, 9.664, 6.077], [5.046, 10.484, 3.283], [7.762, 3.07, 9.181], [4.034, 2.22, 3.503], [9.743, 8.788, 9.387], [10.475, 0.038, 2.166], [7.437, 3.789, 6.567], [6.922, 6.137, 5.257], [8.964, 2.72, 1.137], [7.26, 6.544, 2.883], [4.317, 0.217, 6.346], [5.8, 4.17, 3.879], [1.229, 9.682, 7.983], [7.83, 7.703, 0.222], [4.367, 5.755, 2.782], [7.886, 8.997, 7.777], [10.393, 1.336, 9.13], [2.749, 9.698, 2.903], [2.755, 2.276, 6.007], [2.854, 7.039, 8.4], [5.138, 8.061, 1.794], [5.466, 8.43, 7.046], [2.86, 8.303, 0.531], [5.796, 6.037, 7.78], [7.208, 9.417, 5.172], [6.593, 1.844, 2.311], [6.502, 1.605, 5.254], [2.432, 4.273, 8.198], [9.201, 7.101, 5.555], [8.367, 3.966, 3.881], [1.283, 10.121, 0.097], [3.001, 1.199, 8.677], [4.92, 6.058, 10.375], [5.933, 9.004, 9.761], [6.912, 4.257, 1.004], [3.618, 9.386, 8.736], [0.325, 6.675, 8.53], [1.945, 10.237, 5.653], [9.659, 5.142, 0.552], [7.556, 9.411, 2.243], [0.498, 4.537, 6.049], [2.046, 6.911, 2.789], [5.855, 0.831, 8.574], [8.834, 1.024, 4.116]]}}, "run_times": ["melt and quench on the learned potential PET-MAD-S 1.6 (with VASP's single points, to correct its pressure), 6 runs (99 to 101 atoms): 4,704 to 6,705 s each on 4 vCPUs (AMD EPYC).", "r²SCAN+rVV10 relaxation in VASP, 6 runs (99 to 101 atoms): 204 to 546 s each on 16 vCPUs (AMD EPYC, Intel Xeon).", "r²SCAN response to a field in VASP, 4 runs (99 atoms): 622 to 1,329 s each on 16 vCPUs (AMD EPYC, Intel Xeon).", "r²SCAN+rVV10 force constants in VASP, 4 runs (99 atoms): 482 to 1,234 s each on 16 vCPUs (AMD EPYC, Intel Xeon).", "r²SCAN+rVV10 elastic constants in VASP, 6 runs (99 to 101 atoms): 681 to 1,773 s each on 16 vCPUs (AMD EPYC, Intel Xeon).", "HSE06 levels in VASP, 4 runs (99 atoms): 146 to 215 s each on 16 vCPUs (AMD EPYC, Intel Xeon).", "r²SCAN optical spectrum in VASP, 4 runs (99 atoms): 379 to 750 s each on 16 vCPUs (AMD EPYC, Intel Xeon)."]}